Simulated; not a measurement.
{"formula": "CaGe7N10", "space_group": "Pc", "property": "relaxed structure and formation energy", "method": {"name": "r²SCAN", "program": "dft", "known_error": "On compounds other than oxides and halides in our tests, it missed measured formation enthalpies by 0.06 eV per atom and volumes by 1.6% on average. Its competing phases and elements may have used any of our builds. Put on one zero, their energies agreed within 0.13 meV per atom in nine of ten, but about one magnetic run in fifty ended in another state."}, "notes": ["DFT took every step of the relaxation. No distortion of lower symmetry was looked for, except any that an order of spins or orbitals brings, so the crystal may be unstable against one.", "The hull is built from a list of measured and predicted phases of these elements, in the same method. Most of those were relaxed by a learned potential and then loosely by DFT, which in a few left the potential's cell as it was.", "A label such as Ge1 counts that element's sites, in the structure's order.", "The formation energy is relative to fcc Ca, diamond Ge and N₂ molecules.", "Our list of phases has no other structure of this formula, so none was compared.", "The relaxed crystal is itself among the listed phases, one from the Materials Project.", "The gap in r²SCAN is typically 20 to 30% too narrow, by our tests."], "caution": "Some of these results are doubtful; see the notes after them.", "structure": {"cell": {"a": 7.145, "b": 7.166, "c": 10.172, "beta": 105.13}, "sites": [["Ca", "2a", -0.0035, 0.0147, -0.0012], ["Ge", "2a", 0.0508, 0.3745, 0.8215], ["Ge", "2a", 0.237, 0.3652, 0.141], ["Ge", "2a", 0.3568, 0.0271, 0.8076], ["Ge", "2a", 0.4147, 0.3696, 0.4454], ["Ge", "2a", 0.5533, 0.025, 0.1145], ["Ge", "2a", 0.6032, 0.3764, 0.7502], ["Ge", "2a", 0.7888, 0.3939, 0.0593], ["N", "2a", 0.0149, 0.3718, 0.0003], ["N", "2a", 0.1327, 0.1394, 0.8063], ["N", "2a", 0.1941, 0.4148, 0.3088], ["N", "2a", 0.3264, 0.1256, 0.1525], ["N", "2a", 0.4023, 0.4591, 0.6108], ["N", "2a", 0.4455, 0.1182, 0.4608], ["N", "2a", 0.583, 0.1252, 0.7697], ["N", "2a", 0.6141, 0.4965, 0.9094], ["N", "2a", 0.7607, 0.153, 0.1016], ["N", "2a", 0.8214, 0.4195, 0.6914]], "relaxed_in": "r²SCAN", "before_relaxation": {"source": "a calculated one from the Alexandria database", "space_group": "Pc", "cell": {"a": 7.21, "b": 7.237, "c": 10.277, "beta": 104.91}, "sites": [["Ca", "2a", 0, 0.0173, 0], ["Ge", "2a", 0.0511, 0.3739, 0.8214], ["Ge", "2a", 0.2378, 0.3658, 0.1414], ["Ge", "2a", 0.355, 0.0271, 0.8073], ["Ge", "2a", 0.4149, 0.3699, 0.4454], ["Ge", "2a", 0.5524, 0.0246, 0.1134], ["Ge", "2a", 0.6032, 0.3762, 0.7503], ["Ge", "2a", 0.7884, 0.3934, 0.0593], ["N", "2a", 0.0157, 0.3707, 0.0011], ["N", "2a", 0.1302, 0.1376, 0.8069], ["N", "2a", 0.1946, 0.4153, 0.3091], ["N", "2a", 0.3252, 0.1253, 0.1522], ["N", "2a", 0.4037, 0.4598, 0.6109], ["N", "2a", 0.4423, 0.1183, 0.4602], ["N", "2a", 0.5814, 0.1249, 0.7688], ["N", "2a", 0.6152, 0.4968, 0.9094], ["N", "2a", 0.7601, 0.1511, 0.0988], ["N", "2a", 0.8218, 0.4195, 0.6916]]}}, "values": {"formation_energy_eV_per_atom": -0.231, "energy_above_hull_meV_per_atom": 75, "cohesive_energy_eV_per_atom": 4.52, "band_gap_eV": 2.75, "gap_is_direct": false, "least_direct_gap_eV": 2.86, "density_g_per_cm3": 4.55, "volume_Å3_per_atom": 13.97, "magnetic_order": "none", "dimensions_of_bonding": 3, "is_polar": true, "nearest_neighbours_Å": {"Ge–N": 1.78, "Ca–N": 2.42}, "neighbours": {"Ca": "6 N (4 at 2.42 to 2.59 and 2 at 3.22 to 3.35 Å) and 3 Ge (1 at 3.17 and 2 at 3.23 Å) [1 more N at 3.46 Å]", "Ge1, Ge2, Ge3, Ge4 and Ge7": "4 N at 1.79 to 1.90 Å [GeN₄, with angles of 88 to 130°]", "Ge5": "4 N at 1.78 to 1.90 Å [GeN₄, with angles of 88 to 126°]", "Ge6": "4 N (2 at 1.82, 1 at 1.83 and 1 at 1.84 Å) [GeN₄ tetrahedron, angles 105 to 112°]", "N1 and N4": "3 Ge at 1.83 to 1.90 Å and 1 Ca at 2.56 to 2.59 Å", "N2": "2 Ge at 1.79 and 1.80 Å (137° apart) and 2 Ca at 2.56 and 3.22 Å", "N3, N5, N6 and N8": "3 Ge at 1.81 to 1.86 Å", "N7": "3 Ge (1 at 1.82, 1 at 1.88 and 1 at 1.89 Å) and 1 Ca at 3.35 Å", "N9": "2 Ge at 1.78 and 1.80 Å (131° apart) and 1 Ca at 2.42 Å", "N10": "3 Ge (1 at 1.84, 1 at 1.85 and 1 at 1.87 Å)"}, "shortest_distances_of_other_pairs_Å": {"Ge–Ge": 2.72}, "lowest_mixture_of_other_formulas": [{"formula": "Ge3N4", "space_group": "P31c", "share_of_atoms": 0.778, "formation_energy_eV_per_atom": -0.164, "structure_is_from": "the Materials Project"}, {"formula": "CaGeN2", "space_group": "Pca2_1", "share_of_atoms": 0.222, "formation_energy_eV_per_atom": -0.807, "structure_is_from": "our own calculations"}], "energy_above_that_mixture_meV_per_atom": 75}, "notes_on_the_results": {"notes": ["Through its 6 N, Ca shares edges with 4 Ge, and corners with 2 Ca (Ca–N–Ca 123°) and 7 Ge. Through its 4 N, each Ge shares edges with 0 to 1 Ca and 0 to 1 Ge, and corners with 0 to 3 Ca and 5 to 8 Ge (Ge–N–Ge 110 to 137°).", "Started from a learned potential's guess instead, DFT ends with 4 of the 36 atoms over 0.15 Å from the places that are given, by up to 0.46 Å for Ca. That is 23 meV lower for all 36 atoms together, though on another k-mesh.", "No moments survive from a start with parallel spins.", "The band gap is indirect, from the zone-boundary point k = (0.5, 0, 0) to Γ. The least direct gap lies at Γ. Here k is in the reciprocal axes of the conventional cell."]}, "run_times": {"relaxation_and_ground_state": ["The learned potential PET-MAD, first guess at the structure, which DFT may not use (36 atoms): 28 s on 4 vCPUs (AMD EPYC).", "r²SCAN single point, 4 runs (36 atoms): from 19 s (24 k-points, spin-polarised) to 28 s (90 k-points) on 16 vCPUs, summing to 99 s.", "r²SCAN relaxation, 3 runs (36 atoms): from 12 s (12 k-points, 6 steps) to 24 s (24 k-points, 5 steps) on 16 vCPUs (AMD EPYC), summing to 51 s.", "r²SCAN single point with band energies, 3 runs (36 atoms, 24 k-points): from 12 s (bands at 9 k-points) to 36 s (bands at 56 k-points) on 16 vCPUs (AMD EPYC), summing to 78 s.", "Together these used 63 vCPU-minutes."]}}